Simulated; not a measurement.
{"formula": "NaCuO", "space_group": "I4/mmm", "property": "lattice thermal conductivity", "of": {"temperature_K": 600}, "method": {"name": "the phonons' Boltzmann equation with three-phonon, four-phonon and isotope scattering, and wave-like tunnelling between branches, on forces from r²SCAN", "program": "The DFT code, phono3py 4.13 and FourPhonon 1.3, with our own scripts for the force constants", "known_error": "In our tests near 300 K, some in PBEsol, crystals that were too anharmonic for this method or had imaginary modes came out at 0.3 to 4 times the measured value."}, "notes": ["Wavevectors q are in the reciprocal axes of the conventional cell.", "The remaining notes are on the crystal's structure and ground state.", "r²SCAN puts Cu's and Ag's filled d levels too high, so such a compound's gap is typically 0.8 to 1.5 eV too narrow, and can close."], "caution": "Some of these results are doubtful; see the notes after them.", "values": {"conductivity_W_per_m_K": null}, "structure": {"cell": {"a": 8.748, "c": 4.665}, "sites": [["Na", "8i", 0.3268, 0, 0], ["Cu", "8h", 0.3511, 0.3511, 0], ["O", "8j", 0.2052, 0.5, 0]], "relaxed_in": "r²SCAN", "starting_structure": "a measured one from the Crystallography Open Database"}, "ground_state": {"method": "r²SCAN", "program": "dft", "energy_above_hull_meV_per_atom": 0, "magnetic_order": "none"}, "notes_on_the_results": {"notes": ["The conductivity isn't settled, since in displacements as large as thermal motion's at 600 K the cubic forces are 32.7% of the harmonic ones, and we trust force constants of the lattice at rest only up to 30%. Its phonons' widths are on average 5.2% of their frequencies. The fitted force constants give no imaginary phonon.", "The solution itself came to 2.48 W/(m K), as a mean over directions. That and the figures below may be far off, and count as no values. In our tests, crystals that were too anharmonic mostly came out at 0.4 to 0.9 times their measured conductivities, but CuI at 4 times. The force constants were fitted to the forces in 76 randomly displaced supercells, with Born charges found by perturbation theory with r²SCAN.", "By direction, the solution came to 2.54 W/(m K) in the plane of a and b, and 2.35 along c.", "The heat capacity is 2.65 MJ/(m³ K). In displacements as large as classical thermal motion's, the cubic forces are 33% of the harmonic ones. The strongest bonds set that figure, which says little of a loosely held atom. Over all the modes, most of which carry little heat, the phonons' widths are on average 5.2% of their frequencies, and would be 2.5% without four-phonon scattering. Four-phonon collisions make 16% of the scattering of those that carry the heat.", "Half of the heat is carried by phonons below 56 cm⁻¹, and nine tenths below 153, in a spectrum that reaches 657 and whose widest gap runs from 374 to 525. Half is carried by free paths of over 13 nm, in modes that hold 1.4% of the heat capacity. Half is carried by phonons that are faster than 2.1 km/s, and half by those that live longer than 5.3 ps. These medians follow whichever modes still carry the heat, so more scattering can raise them.", "By frequency, in steps of 25 cm⁻¹ from zero, the shares of the heat are 14, 30, 26, 11, 4, 4, 2, 2, 1 and 2%, with 3% above 250. By branch, counted from the lowest at each wavevector, the first 6 carry 33, 21, 19, 5, 2 and 2%, and the other 30 together 19%.", "These are the 8 modes with the largest shares of the heat on this mesh of 550 wavevectors, each with its number of equivalent wavevectors, its frequency, speed and lifetime, and their joint share: branch 1 at q = (1/5, 0, 0), ×4, 16 cm⁻¹, 2.1 km/s, 75 ps, 5.1%; branch 3 at q = (1/5, 0, 1/11), ×8, 44 cm⁻¹, 4.3 km/s, 11 ps, 4.8%; branch 3 at q = (1/5, 0, 0), ×4, 38 cm⁻¹, 4.8 km/s, 8.4 ps, 3.0%; branch 1 at q = (0, 0, 1/11), ×2, 13 cm⁻¹, 2.0 km/s, 110 ps, 2.7%; branch 2 at q = (0, 0, 1/11), ×2, 13 cm⁻¹, 2.0 km/s, 110 ps, 2.7%; branch 1 at q = (1/5, 1/5, 0), ×4, 22 cm⁻¹, 2.0 km/s, 40 ps, 2.0%; branch 3 at q = (1/5, 1/5, 1/11), ×8, 58 cm⁻¹, 4.2 km/s, 5.2 ps, 2.0%; branch 3 at q = (0, 0, 1/11), ×2, 31 cm⁻¹, 4.6 km/s, 14 ps, 1.8%. The modes nearest Γ also stand for the longer waves that the mesh misses, so their shares, and those of the lowest frequencies, depend on the mesh. The four-phonon rates are sampled at random, so the lifetime and share of a mode that is scattered mostly that way can be far off.", "It would be 24% higher without four-phonon scattering, the same with one isotope of each element, and 1% lower by relaxation times, which treat every collision as resisting the flow. Tunnelling between modes gives 12% of it, or 0.30 W/(m K), which is left out of the shares of the heat above. Our own correction for the longest sound waves, which phono3py's mesh samples poorly, gives 11% of the conductivity. In grains of 100 nm, whose walls scatter every phonon, it is 2.03 W/(m K), or 82% as much. That includes 0.30 W/(m K) of tunnelling, which was calculated again with the walls' scattering added to the modes' widths. Of the heat in those grains, tunnelling aside, half is carried below 64 cm⁻¹ and nine tenths below 176, and the lowest three branches carry 67%. With tunnelling, the conductivity within such a grain is 2.12 W/(m K) along a, 2.12 along b and 1.86 along c. Tunnelling isn't calculated again for the mean values without four-phonon scattering and with one isotope of each element, but is held at 0.30 W/(m K).", "By the fitted force constants, the lowest optical mode at Γ is 75 cm⁻¹, moving the atoms mostly along c, with 78% of its kinetic energy on Cu, 11% on Na and 11% on O; and the lowest mode of the waves that double the cell, at q = (1/2, 1/2, 0), is 46 cm⁻¹, moving the atoms mostly along c, with 53% of its kinetic energy on Cu, 26% on Na and 21% on O. A mode can be low because its atoms are heavy, so these shares needn't show which atom is held most loosely.", "At 600 K its phonons are strongly damped. Heat then also shifts their frequencies, which is left out, and can change the value by a third or more.", "A separate calculation of its harmonic spectrum, by frozen waves, found no imaginary mode at its own wavevectors."]}, "run_times": {"this_property": ["Drawing of randomly displaced supercells: 1 s on 4 vCPUs (AMD EPYC).", "r²SCAN single point, 66 runs: from 7 s (48 atoms, 8 k-points) to 35 s (60 atoms, 3×3×3 k-mesh) on 16 vCPUs (AMD EPYC), summing to 15 min.", "r²SCAN single point, 14 runs (36 atoms): from 14 s (2×2×2 k-mesh) to 27 s (12 k-points) on 4 vCPUs (AMD EPYC), summing to 5.1 min.", "r²SCAN DFPT permittivity and Born charges with their ground state (12 atoms, 81 k-points, further k-points of its own for the field's response): 17 s on 16 vCPUs (AMD EPYC).", "phono3py and FourPhonon, phonon Boltzmann transport with three-phonon scattering and randomly sampled four-phonon processes, after a fit of force constants to given forces (12 atoms, 550 three-phonon q-points): 4.6 min on 16 vCPUs (AMD EPYC).", "Together these used 5.5 vCPU-hours."]}}